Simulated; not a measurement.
{"formula": "Bi3InTe4", "space_group": "Pm", "property": "relaxed structure and formation energy", "method": {"name": "r²SCAN+rVV10", "program": "dft", "known_error": "On layered crystals in our tests, it missed measured formation enthalpies by 0.08 eV per atom and volumes by 1.9% on average. Its competing phases and elements may have used any of our builds. Put on one zero, their energies agreed within 0.13 meV per atom in nine of ten, but about one magnetic run in fifty ended in another state."}, "notes": ["A learned potential took the relaxation's first steps, and DFT finished it. No distortion of lower symmetry was looked for, except any that an order of spins or orbitals brings, so the crystal may be unstable against one.", "The hull is built from a list of measured and predicted phases of these elements, in the same method. Most of those were relaxed by a learned potential and then loosely by DFT, which in a few left the potential's cell as it was.", "Without spin–orbit coupling, which lowers free atoms of Tl, Pb, Bi and Po, the cohesive energy is too high.", "The states at the Fermi level are averaged over about 0.1 eV.", "A label such as Bi1 counts that element's sites, in the structure's order.", "The formation energy is relative to rhombohedral Bi, fcc In and trigonal Te.", "Our list of phases has no other structure of this formula, so none was compared."], "values": {"formation_energy_eV_per_atom": -0.253, "energy_above_hull_meV_per_atom": 29, "cohesive_energy_eV_per_atom": 2.79, "band_gap_eV": 0.0, "states_at_fermi_level_per_eV_per_atom": 0.15, "unenhanced_sommerfeld_coefficient_mJ_per_K2_per_mol_of_atoms": 0.34, "density_g_per_cm3": 7.67, "volume_Å3_per_atom": 33.87, "magnetic_order": "none", "formation_energy_with_spin_orbit_eV_per_atom": -0.218, "band_gap_with_spin_orbit_eV": 0.0, "states_at_fermi_level_with_spin_orbit_per_eV_per_atom": 0.18, "dimensions_of_bonding": 2, "is_polar": true, "nearest_neighbours_Å": {"In–Te": 2.9, "Bi–Te": 3.0, "Bi–Bi": 3.03}, "neighbours": {"Bi1, Bi4, Bi5 and Bi6": "6 Te at 3.00 to 3.28 Å [BiTe₆ octahedron, angles 83 to 96°]", "Bi2, Bi3, Bi7 and Bi8": "3 Bi at 3.03 Å and 3 Te at 3.65 to 3.69 Å", "Bi9": "6 Te at 3.06 to 3.28 Å [BiTe₆ octahedron, angles 84 to 93°]", "In1, In2 and In3": "6 Te at 2.90 to 3.20 Å [InTe₆ octahedron, uneven bonds, angles 84 to 98°]", "Te1 and Te10": "3 In at 2.90 Å", "Te2": "2 In at 3.16 Å and 4 Bi (1 at 3.20 and 3 at 3.28 Å)", "Te3": "2 In at 2.93 Å and 1 Bi at 3.00 Å", "Te4 and Te11": "3 In at 3.17 to 3.20 Å and 3 Bi at 3.23 to 3.24 Å", "Te5, Te6, Te7 and Te8": "6 Bi (3 at 3.06 to 3.08 and 3 at 3.65 to 3.69 Å)", "Te9": "5 Bi (2 at 3.20 and 3 at 3.26 Å) and 1 In at 3.20 Å", "Te12": "1 In at 2.95 Å and 2 Bi at 3.03 Å"}, "lowest_mixture_of_other_formulas": [{"formula": "Bi2Te3", "space_group": "R-3m", "share_of_atoms": 0.625, "formation_energy_eV_per_atom": -0.268, "structure_is_from": "the Materials Project"}, {"formula": "BiInTe", "space_group": "Pnma", "share_of_atoms": 0.375, "formation_energy_eV_per_atom": -0.305, "structure_is_from": "OQMD"}], "energy_above_that_mixture_meV_per_atom": 29}, "structure": {"cell": {"a": 7.566, "b": 4.363, "c": 24.623, "beta": 90.15}, "sites": [["Bi", "1a", 0, 0, 0], ["Bi", "1a", 0.0017, 0, 0.2474], ["Bi", "1a", 0.3346, 0, 0.1795], ["Bi", "1a", 0.3333, 0, 0.4266], ["Bi", "1a", 0.6667, 0, 0.5911], ["Bi", "1b", 0.5005, 0.5, 0.0001], ["Bi", "1b", 0.5023, 0.5, 0.2476], ["Bi", "1b", 0.8346, 0.5, 0.1792], ["Bi", "1b", 0.8347, 0.5, 0.4278], ["In", "1a", 0.6661, 0, 0.8385], ["In", "1b", 0.1664, 0.5, 0.5907], ["In", "1b", 0.1673, 0.5, 0.839], ["Te", "1a", -0.0005, 0, 0.781], ["Te", "1a", 0.0123, 0, 0.5108], ["Te", "1a", 0.3258, 0, 0.6532], ["Te", "1a", 0.3332, 0, 0.9175], ["Te", "1a", 0.6697, 0, 0.3566], ["Te", "1a", 0.6679, 0, 0.071], ["Te", "1b", 0.1657, 0.5, 0.3553], ["Te", "1b", 0.167, 0.5, 0.0709], ["Te", "1b", 0.4929, 0.5, 0.5081], ["Te", "1b", 0.4991, 0.5, 0.7801], ["Te", "1b", 0.8317, 0.5, 0.9175], ["Te", "1b", 0.8424, 0.5, 0.6573]], "relaxed_in": "r²SCAN+rVV10", "before_relaxation": {"source": "a calculated one from the Materials Project", "space_group": "Pm", "cell": {"a": 7.7, "b": 4.468, "c": 24.284, "beta": 90.54}, "sites": [["Bi", "1a", 0, 0, 0], ["Bi", "1a", 0.0003, 0, 0.2457], ["Bi", "1a", 0.3322, 0, 0.1759], ["Bi", "1a", 0.3335, 0, 0.4208], ["Bi", "1a", 0.666, 0, 0.5873], ["Bi", "1b", 0.5, 0.5, 0.0004], ["Bi", "1b", 0.5008, 0.5, 0.2457], ["Bi", "1b", 0.8332, 0.5, 0.1755], ["Bi", "1b", 0.8329, 0.5, 0.4212], ["In", "1a", 0.6663, 0, 0.8321], ["In", "1b", 0.1659, 0.5, 0.589], ["In", "1b", 0.1672, 0.5, 0.8324], ["Te", "1a", 0.0001, 0, 0.773], ["Te", "1a", 0.0081, 0, 0.505], ["Te", "1a", 0.3275, 0, 0.6524], ["Te", "1a", 0.3329, 0, 0.9162], ["Te", "1a", 0.6659, 0, 0.3487], ["Te", "1a", 0.6685, 0, 0.073], ["Te", "1b", 0.1658, 0.5, 0.3484], ["Te", "1b", 0.1683, 0.5, 0.0728], ["Te", "1b", 0.4948, 0.5, 0.5028], ["Te", "1b", 0.4985, 0.5, 0.7724], ["Te", "1b", 0.8332, 0.5, 0.916], ["Te", "1b", 0.8393, 0.5, 0.6553]]}}, "notes_on_the_results": {"notes": ["The values with spin–orbit coupling rest on a further run, with no atom moved. All the others leave it out. In our tests on four compounds of Pb, formation energies lay 0.12 eV per atom below measured enthalpies on average without the coupling, and 0.03 below with it. The coupling's change in the states at the Fermi level is only rough, above all near a band's edge, since its tetrahedra aren't corrected for the bands' curvature.", "Through its 3 to 6 Te, each Bi shares edges with 3 to 11 Bi and 0 to 4 In, and corners with 3 to 9 Bi (Bi–Te–Bi 73 to 178°) and 0 to 3 In. Through their 6 Te, In1 and In3 each share edges with 3 Bi and 6 In, and corners with 3 Bi. Through its 6 Te, In2 shares edges with 7 Bi and 2 In, and corners with 3 Bi.", "The strongest bonds, judged by their lengths, form layers, and the shortest contact between those is Bi–Te at 3.65 Å.", "No moments survive from a start with parallel spins."]}, "run_times": {"relaxation_and_ground_state": ["The learned potential PET-MAD, first guess at the structure, which DFT may not use (24 atoms): 14 s on 4 vCPUs (AMD EPYC).", "r²SCAN+rVV10 single point, 3 runs (24 atoms): from 53 s (18 k-points, spin-polarised) to 76 s (48 k-points, light settings) on 4 vCPUs, summing to 3.4 min.", "r²SCAN+rVV10 relaxation, 2 runs (24 atoms): 76 s (120 k-points, 5 steps) and 2.2 min (48 k-points, 10 steps) on 16 vCPUs (AMD EPYC).", "r²SCAN+rVV10 single point with band energies (24 atoms, 56 k-points, bands at 105 k-points): 2.5 min on 16 vCPUs (AMD EPYC).", "r²SCAN+rVV10 single point with density of states (24 atoms, 24 k-points, 192-point k-mesh for the density of states): 87 s on 4 vCPUs (AMD EPYC 9R45).", "r²SCAN+rVV10+SOC single point with density of states (24 atoms, 24 k-points, 192-point k-mesh for the density of states): 17 min on 16 vCPUs (AMD EPYC).", "Together these used 6.5 vCPU-hours."]}}